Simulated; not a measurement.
{"formula": "Ba6BiSb2As", "space_group": "P2_1/c", "property": "refractive index and optical absorption", "method": {"name": "r²SCAN+rVV10 by independent particles, moved to HSE06's gap, without excitons, local fields, phonons or spin–orbit coupling", "program": "dft", "known_error": "In our tests on 54 crystals with direct gaps over 1.2 eV, it missed the refractive index measured below the gap by 3% on average, while Abbe numbers were about a quarter too high, and absorption near the edge was often only half the measured."}, "notes": ["If p, d or f levels of Bi and Sb form a band edge, spin–orbit coupling mixes them, which can brighten a weak or forbidden transition, though not one that parity forbids, and can shrink the spread between polarisations.", "The onsets share the error of HSE06's gap. In our tests on 56 compounds of Tl, Pb or Bi, HSE06 without spin–orbit coupling missed the measured gap by 0.5 eV on average, and was usually too wide.", "The remaining notes are on the crystal's structure and ground state.", "Without spin–orbit coupling, the gap in r²SCAN+rVV10 of a compound of Pb, Bi or Po can be far wider than the real one, as it is in PbTe and Bi₂Te₃.", "With spin–orbit coupling a gap in r²SCAN+rVV10 is usually too narrow, so it needn't be nearer the real one than the gap without."], "caution": "Some of these results are doubtful; see the notes after them.", "values": {"refractive_index_at_long_wavelengths": 2.87, "electronic_permittivity": 8.22, "refractive_index_at_589_nm": 3.8, "refractive_index_at_589_nm_by_polarisation": {"at 61° from c": 3.77, "at 25° from a": 3.76, "along b": 3.88}, "birefringence_at_long_wavelengths": 0.09, "birefringence_at_589_nm": 0.125, "abbe_number": null, "onset_of_direct_absorption_at_1_per_μm_eV": 1.36, "onset_above_band_gap_eV": 0.17, "onset_of_direct_absorption_at_10_per_μm_eV": 1.83, "direct_absorption_at_589_nm_per_μm": 23, "efficiency_of_an_ideal_solar_cell_0.5_μm_thick_by_direct_absorption_percent": 28.5}, "structure": {"cell": {"a": 8.479, "b": 9.132, "c": 14.574, "beta": 125.24}, "sites": [["Ba", "4e", 0.1235, 0.1783, 0.4311], ["Ba", "4e", 0.2503, 0.6949, 0.4245], ["Ba", "4e", 0.4116, 0.0799, 0.2588], ["Bi", "2a", 0, 0, 0], ["Sb", "4e", 0.2195, 0.0818, 0.748], ["As", "2d", 0.5, 0, 0.5]], "relaxed_in": "r²SCAN+rVV10", "starting_structure": "a calculated one from the Alexandria database"}, "ground_state": {"method": "r²SCAN+rVV10", "program": "dft", "energy_above_hull_meV_per_atom": 78, "magnetic_order": "none"}, "notes_on_the_results": {"notes": ["Every transition is moved up by 0.22 eV, which makes the least direct gap 1.19 eV, as in HSE06. That is also its band gap.", "The transition across r²SCAN+rVV10's least direct gap, at Γ, is weak: its Kane energy 2|p|²/m is 0.85 eV, as a mean over polarisations. That is summed over the 2 transitions within about 0.03 eV of the lowest. The first transition at that point whose mean Kane energy is 1 eV or more lies 1.24 eV higher.", "Some polarisation reaches 1 per μm at 1.24 eV, and at 1.52 eV all of them do, a spread of 0.29 eV. The first polarisation lies at 17° from c and the last at 59° from c, 76° apart.", "Up to 8 eV, the mean ε₂, smoothed by 0.1 eV, has peaks of 11 at 3.2 eV and 6.6 at 5.0 eV.", "Light of 589 nm lies above the direct gap, so the index there is the real part of a complex one, which we haven't tested and which can change fast with the wavelength. The mean index doesn't rise from 656 nm to 486, where it is 3.68 and 3.22, so it has no Abbe number.", "Sunlight (AM1.5G) offers 40.4 mA/cm² above the band gap of 1.19 eV, of which a film 500 nm thick on a mirror, with no reflection at its front, absorbs 34.7. With only the radiative loss of a perfect absorber with that gap, a film's efficiency would be 28.5%.", "Spin–orbit coupling, which is left out, narrows the least direct gap by 0.22 eV, and may move the onsets by as much."]}, "run_times": {"this_property": ["HSE06 single point with band energies (20 atoms, 8 k-points, bands at 6 k-points): 43 s on 32 vCPUs (AMD EPYC).", "r²SCAN+rVV10 single point with independent-particle optics (20 atoms, 36 k-points, 18-point k-mesh for the optics, 330 bands, k·p interpolation between the k-points): 66 s on 16 vCPUs (AMD EPYC).", "r²SCAN+rVV10 single point with independent-particle optics (20 atoms, 36 k-points, 1 k-point for the optics, 98 empty bands): 50 s on 16 vCPUs (AMD EPYC).", "Together these used 54 vCPU-minutes."]}}